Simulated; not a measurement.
{"material": "amorphous In₁₉Te₈₁", "family": "selector and phase-change alloys", "design": {"base": "Te", "second": "In", "second_percent": 19, "third": null, "third_percent": 0, "fourth": null, "fourth_percent": 0}, "nominal_atomic_percent": {"In": 19.0, "Te": 81.0}, "method": "One cell of this glass, which learned potentials quenched from the melt and DFT then relaxed. One cell's values scatter about the glass's. The melts were cooled under a load, which was chosen to bring six trial glasses near their measured densities. So fast a quench leaves more disorder than a real glass has, and the composition may really crystallise or unmix. VASP then calculated the cells in r²SCAN+rVV10 at one k-point, without spin. A cell counts as relaxed if no force is over 0.15 eV/Å. A learned potential proposes how the ions follow a strain or a field, and directions in which it slides are pinned. That can leave one cell's modulus a fifth too high. The moduli are Voigt's averages, an upper bound. Neighbours are counted within 0.4 Å of the sum of their covalent radii but not across four-membered rings, and their means are over the atoms. The mean bond length averages each kind of bond's median. The formation energy is from the elements' crystals and molecules, whose runs had their own cutoff and k-meshes, with no correction. The electrons' responses are plain r²SCAN's. The spectrum is of independent electrons on a finer mesh, with the empty bands raised by HSE06's shift. Tauc's line is fitted where α is 100,000 to 400,000 per cm. The index is at 1550 nm, from that spectrum alone. The index leaves out the defects' absorption, below the Tauc gap or under 0.25 eV in r²SCAN. A nearly gapless cell's index can be a fifth from the others'.", "check_against_measurements": {"summary": "Against measurements on chalcogenide films and glasses, this method's mean error, and its root-mean-square error in a change, were: density 3% low and 4% (32 cases, and 1 with no value); Young's modulus 14% low and 20% (32 cases); index 7% high and 11% (18 cases); dielectric constant κ 4% high and 24% (8 cases, and 2 with no value); Tauc gap 22% low and 29% (27 cases). Over amorphous materials of all sorts, they were 1% high and 2% for 50 bond lengths, and 1% high and 13% for 53 coordination numbers. Between like materials the Tauc gap did no better than predicting no change. There were too few cases to judge dielectric constant κ. No formation energy or thermal conductivity was compared.", "properties": {"density": {"bar": "met", "least_change_taken_as_resolved": "10%"}, "Young's modulus": {"bar": "missed, with an error in a change of 20%, against a bar of 13% and 44% for predicting no change", "least_change_taken_as_resolved": "22%"}, "refractive index": {"bar": "missed, with an error in a change of 11%, against a bar of 3.5% and 22% for predicting no change", "least_change_taken_as_resolved": "13%"}, "mean bond length": {"bar": "missed, with an error in a change of 2.7% among films, against a bar of 2% and 22% for predicting no change", "least_change_taken_as_resolved": "4%"}, "mean coordination number": {"bar": "missed, with an error in a change of 13% (15% among films), against a bar of 10% and 69% for predicting no change", "least_change_taken_as_resolved": "17%"}}, "failed": {"Tauc gap, between like materials": "an error in a change of 29%, against a bar of 9% and 24% for predicting no change"}}, "atoms_in_the_cell": {"In": 18, "Te": 79}, "density_g_per_cm3": 5.691, "youngs_modulus_gpa": 20.453, "mean_coordination": 2.639, "mean_bond_length_angstrom": 2.855, "formation_energy_ev_per_atom": -0.08, "bulk_modulus_gpa": 17.042, "shear_modulus_gpa": 7.867, "failures": [], "structure_from_the_learned_potential": {"cubic_cell_side_angstrom": 15.06, "positions_angstrom": {"In": [[6.997, 0.426, 5.292], [7.735, 14.722, 11.449], [6.458, 11.855, 6.07], [10.875, 4.767, 4.496], [14.416, 14.671, 9.844], [7.236, 5.518, 14.914], [13.234, 1.595, 4.587], [14.235, 6.509, 1.759], [9.065, 12.052, 13.723], [3.992, 6.726, 8.59], [11.188, 0.964, 12.944], [0.174, 2.76, 12.563], [10.72, 13.742, 4.156], [0.906, 14.416, 2.346], [2.438, 5.206, 14.802], [3.531, 10.499, 4.091], [4.209, 3.323, 11.435], [9.652, 9.873, 4.175]], "Te": [[14.223, 12.585, 1.1], [14.505, 13.561, 12.394], [2.326, 4.582, 9.643], [9.091, 8.3, 6.499], [6.624, 13.603, 13.89], [3.868, 12.743, 5.681], [10.574, 11.526, 0.926], [0.855, 9.638, 4.119], [10.337, 13.577, 11.735], [3.619, 14.036, 1.824], [8.329, 6.069, 4.221], [4.819, 7.872, 1.553], [10.077, 7.854, 2.206], [14.273, 2.44, 9.919], [2.785, 2.534, 13.817], [0.487, 10.177, 6.857], [8.836, 2.531, 5.979], [6.547, 5.36, 8.53], [11.569, 2.751, 2.578], [6.127, 5.296, 12.208], [14.545, 14.102, 4.779], [13.609, 8.962, 0.444], [8.351, 2.42, 11.263], [4.023, 11.352, 1.409], [3.864, 10.738, 8.34], [9.848, 4.696, 14.617], [7.307, 11.257, 3.439], [1.563, 13.748, 8.397], [12.292, 13.441, 8.412], [1.913, 6.269, 2.27], [2.863, 12.615, 12.616], [3.686, 2.279, 7.23], [10.934, 7.395, 14.055], [1.088, 6.964, 10.675], [11.824, 11.336, 4.946], [9.805, 4.794, 8.234], [8.075, 14.033, 3.006], [12.391, 7.18, 3.818], [0.477, 5.791, 6.696], [11.606, 14.065, 1.381], [13.511, 6.809, 9.882], [1.097, 10.295, 1.062], [7.909, 13.824, 7.339], [7.395, 8.309, 0.466], [11.603, 5.781, 11.848], [8.583, 2.069, 2.247], [5.244, 4.608, 1.587], [13.796, 0.822, 14.06], [1.34, 2.115, 2.033], [11.663, 9.976, 11.746], [4.077, 6.979, 13.236], [3.658, 0.103, 11.547], [7.815, 10.962, 9.932], [2.235, 9.624, 13.582], [9.817, 10.642, 8.04], [5.536, 14.398, 9.602], [11.108, 0.63, 6.217], [2.881, 6.898, 6.01], [14.49, 9.522, 12.695], [8.781, 1.816, 14.376], [4.084, 8.887, 10.47], [12.241, 4.441, 6.941], [13.845, 8.053, 7.011], [0.352, 3.359, 4.323], [4.705, 1.75, 4.464], [8.256, 9.669, 12.359], [5.409, 11.412, 12.553], [6.095, 9.33, 7.281], [12.929, 10.853, 9.368], [0.469, 11.222, 10.484], [5.887, 2.284, 9.059], [1.165, 0.651, 6.527], [14.867, 5.439, 13.41], [6.509, 4.521, 5.799], [11.367, 2.328, 10.497], [5.412, 8.392, 4.369], [13.367, 4.229, 0.425], [5.735, 1.813, 1.551], [10.245, 7.09, 9.736]]}}, "structure_relaxed_by_dft": {"cubic_cell_side_angstrom": 15.247, "positions_angstrom": {"In": [[6.848, 0.29, 5.325], [7.884, 14.91, 11.54], [6.432, 11.844, 6.095], [11.139, 4.914, 4.48], [14.725, 15.018, 10.158], [7.358, 5.494, 14.879], [13.164, 1.682, 4.946], [14.586, 6.701, 1.862], [9.296, 12.126, 13.823], [3.935, 6.474, 8.753], [11.397, 0.912, 13.139], [0.078, 2.95, 12.873], [10.668, 13.815, 4.114], [0.678, 14.613, 2.644], [2.981, 5.125, 0.051], [3.675, 10.701, 3.905], [4.024, 3.073, 11.519], [9.753, 9.895, 4.253]], "Te": [[14.284, 12.807, 1.217], [14.736, 13.945, 12.752], [2.191, 4.596, 9.945], [9.253, 8.446, 6.671], [6.866, 13.739, 14.049], [3.809, 12.777, 5.772], [10.687, 11.569, 0.922], [1.005, 9.783, 4.044], [10.527, 13.745, 11.869], [3.405, 14.393, 2.053], [8.564, 6.175, 4.274], [5.106, 8.018, 1.366], [10.501, 7.899, 2.31], [14.383, 2.57, 10.217], [2.597, 2.569, 14.14], [0.957, 10.688, 6.71], [8.768, 2.468, 5.632], [6.575, 5.285, 8.432], [11.784, 2.779, 2.684], [6.073, 5.01, 12.291], [14.562, 14.323, 5.124], [13.987, 9.048, 0.367], [8.353, 2.437, 11.224], [4.046, 11.811, 1.338], [3.911, 10.635, 8.436], [9.945, 4.464, 14.647], [7.335, 11.254, 3.436], [1.727, 14.052, 8.79], [12.578, 13.937, 8.6], [2.069, 6.444, 2.344], [2.923, 12.432, 12.833], [3.66, 2.544, 7.295], [11.297, 7.758, 13.813], [0.587, 7.387, 10.952], [11.918, 11.484, 4.922], [9.968, 4.361, 8.258], [8.011, 14.036, 3.013], [12.75, 7.3, 4.003], [0.286, 6.391, 6.734], [11.676, 14.137, 1.373], [13.324, 6.873, 9.939], [1.098, 10.488, 1.018], [7.845, 13.878, 7.336], [7.714, 8.232, 0.279], [11.998, 5.575, 12.063], [8.752, 2.077, 2.369], [5.522, 4.617, 1.628], [13.937, 0.948, 14.382], [0.958, 2.186, 2.269], [11.838, 9.727, 11.882], [4.126, 6.775, 13.258], [4.164, 0.308, 12.0], [8.054, 11.28, 9.932], [2.35, 9.888, 13.701], [10.058, 10.838, 8.064], [5.609, 14.638, 9.782], [10.86, 0.522, 6.186], [2.866, 7.079, 6.199], [14.664, 9.702, 12.533], [9.058, 1.831, 14.664], [4.015, 8.759, 10.493], [12.433, 4.344, 6.95], [14.217, 8.876, 7.309], [0.346, 3.192, 4.751], [4.541, 1.714, 4.714], [8.424, 9.86, 12.301], [5.663, 11.59, 12.706], [6.165, 9.304, 7.3], [13.222, 11.352, 9.278], [0.49, 11.671, 10.578], [6.016, 2.325, 8.982], [1.134, 0.673, 6.705], [14.88, 5.641, 13.568], [6.511, 4.706, 5.637], [11.452, 2.377, 10.708], [5.508, 8.516, 4.16], [13.475, 4.53, 0.506], [5.979, 1.83, 1.487], [9.985, 6.428, 10.07]]}}, "run_times": ["melt and quench on a learned NEP in LAMMPS, and an anneal on PET-MAD-S 1.6, 6 runs (97 to 104 atoms): 622 to 675 s each on 4 vCPUs (AMD EPYC).", "r²SCAN+rVV10 relaxation in VASP, 6 runs (97 to 104 atoms): 970 to 3,260 s each on 16 vCPUs (AMD EPYC, Intel Xeon).", "r²SCAN response to a field in VASP, with no result, 3 runs: 94 to 174 s each on 16 vCPUs (AMD EPYC).", "r²SCAN+rVV10 elastic constants in VASP, 6 runs (97 to 104 atoms): 739 to 1,650 s each on 16 vCPUs (AMD EPYC, Intel Xeon).", "HSE06 levels in VASP, 4 runs (97 to 104 atoms): 167 to 227 s each on 16 vCPUs (AMD EPYC).", "r²SCAN optical spectrum in VASP, 4 runs (97 to 104 atoms): 360 to 815 s each on 16 vCPUs (AMD EPYC).", "r²SCAN response to a field in VASP (103 atoms): 1,722 s on 16 vCPUs (AMD EPYC).", "r²SCAN+rVV10 force constants in VASP (103 atoms): 711 s on 16 vCPUs (AMD EPYC)."]}